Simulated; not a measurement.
{"series": "Ions by the loss of X from SeMeX, in the gas", "what_changes": "the ligand X", "about": "These values are gathered from the members' own records, and the series may have further members that aren't given here. A pair of members is compared in the methods that have both. The methods disagree on it if two put it in opposite orders, each by more than any stated margin, and it's otherwise too close to tell if one is within that margin. Signs are counted likewise. A percentage is null where the mean size is within the margin. Agreement between methods doesn't show that they're right.", "quantities": [{"quantity": "the threshold at 0 K of dissociative attachment, with the electron on what is lost, in eV", "methods_and_checks": ["A threshold is the least energy that an electron has to bring for the parts at rest, with no barrier or resonance calculated, and a negative one means that the step gives out energy. Single points in PySCF, in a triple-zeta basis with diffuse functions (quadruple zeta for CCSD(T)), on ωB97X-D3(BJ) structures, with a shared spin–orbit shift and, unless the value is vertical, zero-point energy. A member may never have been made. Each ion has the lowest form that any start reached. Other isomers weren't searched for, and may lie lower. Thresholds of attachment aren't checked against measurements."], "members": [{"member": "e⁻ + SeHMe → SeMe + H⁻ (X = H)", "ωB97M-V": 2.36, "PBE0-D3(BJ)": 2.5, "r²SCAN-D4": 2.44, "B2GP-PLYP-D3(BJ)": 2.56, "CCSD(T)": 2.46}, {"member": "e⁻ + SeMe2 → SeMe + CH3⁻ (X = Me)", "ωB97M-V": 2.54, "PBE0-D3(BJ)": 2.67, "r²SCAN-D4": 2.57, "B2GP-PLYP-D3(BJ)": 2.59, "CCSD(T)": 2.56}, {"member": "e⁻ + SeMe(iPr) → SeMe + iPr⁻ (X = iPr, isopropyl)", "ωB97M-V": 2.76, "PBE0-D3(BJ)": 2.83, "r²SCAN-D4": 2.71, "B2GP-PLYP-D3(BJ)": 2.81, "CCSD(T)": 2.79}, {"member": "e⁻ + SeMe(tBu) → SeMe + tBu⁻ (X = tBu, tert-butyl)", "ωB97M-V": 2.57, "PBE0-D3(BJ)": 2.59, "r²SCAN-D4": 2.44, "B2GP-PLYP-D3(BJ)": 2.58, "CCSD(T)": 2.56}, {"member": "e⁻ + SeMe(CF3) → SeMe + CF3⁻ (X = CF3, trifluoromethyl)", "ωB97M-V": 0.95, "PBE0-D3(BJ)": 1.15, "r²SCAN-D4": 1.11, "B2GP-PLYP-D3(BJ)": 1.01, "CCSD(T)": 1.01}, {"member": "e⁻ + SeMe(vinyl) → SeMe + C2H3⁻ (X = vinyl, vinyl)", "ωB97M-V": 2.38, "PBE0-D3(BJ)": 2.59, "r²SCAN-D4": 2.52, "B2GP-PLYP-D3(BJ)": 2.5, "CCSD(T)": 2.45}, {"member": "e⁻ + SeMePh → SeMe + Ph⁻ (X = Ph)", "ωB97M-V": 1.99, "PBE0-D3(BJ)": 2.2, "r²SCAN-D4": 2.13, "B2GP-PLYP-D3(BJ)": 2.12, "CCSD(T)": 2.06}, {"member": "e⁻ + SeMe(SiH3) → SeMe + SiH3⁻ (X = SiH3, silyl)", "ωB97M-V": 1.66, "PBE0-D3(BJ)": 1.75, "r²SCAN-D4": 1.72, "B2GP-PLYP-D3(BJ)": 1.85, "CCSD(T)": 1.73}, {"member": "e⁻ + SeMeCl → SeMe + Cl⁻ (X = Cl)", "ωB97M-V": -0.97, "PBE0-D3(BJ)": -0.86, "r²SCAN-D4": -0.93, "B2GP-PLYP-D3(BJ)": -0.97, "CCSD(T)": -0.94}, {"member": "e⁻ + SeMeBr → SeMe + Br⁻ (X = Br)", "ωB97M-V": -1.15, "PBE0-D3(BJ)": -1.03, "r²SCAN-D4": -1.1, "B2GP-PLYP-D3(BJ)": -1.11, "CCSD(T)": -1.12}, {"member": "e⁻ + SeMe(NCO) → SeMe + NCO⁻ (X = NCO, isocyanato)", "ωB97M-V": -0.93, "PBE0-D3(BJ)": -0.78, "r²SCAN-D4": -0.83, "B2GP-PLYP-D3(BJ)": -0.92, "CCSD(T)": -0.96}, {"member": "e⁻ + SeMe(NHMe) → SeMe + NHMe⁻ (X = NHMe, methylamido)", "ωB97M-V": 1.79, "PBE0-D3(BJ)": 1.89, "r²SCAN-D4": 1.78, "B2GP-PLYP-D3(BJ)": 1.82, "CCSD(T)": 1.81}, {"member": "e⁻ + SeMe(NHtBu) → SeMe + NHtBu⁻ (X = NHtBu, tert-butylamido)", "ωB97M-V": 1.52, "PBE0-D3(BJ)": 1.62, "r²SCAN-D4": 1.48, "B2GP-PLYP-D3(BJ)": 1.54, "CCSD(T)": 1.52}, {"member": "e⁻ + SeMe(NEt2) → SeMe + NEt2⁻ (X = NEt2, diethylamido)", "ωB97M-V": 1.29, "PBE0-D3(BJ)": 1.34, "r²SCAN-D4": 1.18, "B2GP-PLYP-D3(BJ)": 1.32, "CCSD(T)": 1.33}, {"member": "e⁻ + SeMe(NiPr2) → SeMe + NiPr2⁻ (X = NiPr2, diisopropylamido)", "ωB97M-V": 1.2, "PBE0-D3(BJ)": 1.27, "r²SCAN-D4": 1.08, "B2GP-PLYP-D3(BJ)": 1.23, "CCSD(T)": 1.2}, {"member": "e⁻ + SeMe(OtBu) → SeMe + OtBu⁻ (X = OtBu, tert-butoxo)", "ωB97M-V": 0.48, "PBE0-D3(BJ)": 0.52, "r²SCAN-D4": 0.43, "B2GP-PLYP-D3(BJ)": 0.49, "CCSD(T)": 0.5}, {"member": "e⁻ + SeMe(OSiMe3) → SeMe + OSiMe3⁻ (X = OSiMe3, trimethylsiloxo)", "ωB97M-V": -0.14, "PBE0-D3(BJ)": -0.04, "r²SCAN-D4": -0.15, "B2GP-PLYP-D3(BJ)": -0.13, "CCSD(T)": -0.16}, {"member": "e⁻ + SeMe(SH) → SeMe + SH⁻ (X = SH, sulfanyl)", "ωB97M-V": 0.1, "PBE0-D3(BJ)": 0.24, "r²SCAN-D4": 0.17, "B2GP-PLYP-D3(BJ)": 0.16, "CCSD(T)": 0.12}, {"member": "e⁻ + SeMe(SMe) → SeMe + SMe⁻ (X = SMe, methanethiolato)", "ωB97M-V": 0.54, "PBE0-D3(BJ)": 0.7, "r²SCAN-D4": 0.64, "B2GP-PLYP-D3(BJ)": 0.61, "CCSD(T)": 0.56}], "agreement": {"margin": 0.05, "all methods": {"on_each_member's_sign": {"agree": 18, "disagree": 0, "too_close_to_tell": 1}, "on_each_pair's_order": {"agree": 162, "disagree": 2, "too_close_to_tell": 7}}, "PBE0-D3(BJ) against ωB97M-V": {"on_each_member's_sign": {"agree": 18, "disagree": 0, "too_close_to_tell": 1}, "on_each_pair's_order": {"agree": 167, "disagree": 0, "too_close_to_tell": 4}, "mean_difference": 0.116, "mean_absolute_difference_as_percent_of_the_mean_size": 8.1, "mean_absolute_difference_in_changes_between_members_as_percent_of_their_mean_size": 4.3}, "r²SCAN-D4 against ωB97M-V": {"on_each_member's_sign": {"agree": 19, "disagree": 0}, "on_each_pair's_order": {"agree": 164, "disagree": 1, "too_close_to_tell": 6}, "mean_difference": 0.0237, "mean_absolute_difference_as_percent_of_the_mean_size": 5.5, "mean_absolute_difference_in_changes_between_members_as_percent_of_their_mean_size": 7.1}, "B2GP-PLYP-D3(BJ) against ωB97M-V": {"on_each_member's_sign": {"agree": 19, "disagree": 0}, "on_each_pair's_order": {"agree": 165, "disagree": 0, "too_close_to_tell": 6}, "mean_difference": 0.0589, "mean_absolute_difference_as_percent_of_the_mean_size": 4.1, "mean_absolute_difference_in_changes_between_members_as_percent_of_their_mean_size": 4.3}, "CCSD(T) against ωB97M-V": {"on_each_member's_sign": {"agree": 19, "disagree": 0}, "on_each_pair's_order": {"agree": 168, "disagree": 0, "too_close_to_tell": 3}, "mean_difference": 0.0284, "mean_absolute_difference_as_percent_of_the_mean_size": 2.4, "mean_absolute_difference_in_changes_between_members_as_percent_of_their_mean_size": 2.6}}}, {"quantity": "the threshold at 0 K of dissociative ionisation, in eV", "methods_and_checks": ["A threshold is the least energy that an electron has to bring for the parts at rest, with no barrier or resonance calculated, and a negative one means that the step gives out energy. Single points in PySCF, in a triple-zeta basis with diffuse functions (quadruple zeta for CCSD(T)), on ωB97X-D3(BJ) structures, with a shared spin–orbit shift and, unless the value is vertical, zero-point energy. A member may never have been made. Each ion has the lowest form that any start reached. Other isomers weren't searched for, and may lie lower. The check that follows covers only the members that are marked as within it. On 16 measured thresholds of dissociative ionisation (of halomethanes, three hydrides and three carbonyls), ωB97M-V is off by a mean of 0.25 eV (2.1%), which passes the limit of 3% that was set beforehand, as do its trends."], "members": [{"member": "e⁻ + SeHMe → SeMe⁺ + H + 2 e⁻ (X = H)", "ωB97M-V": 11.97, "PBE0-D3(BJ)": 11.89, "r²SCAN-D4": 11.93, "B2GP-PLYP-D3(BJ)": 11.88, "CCSD(T)": 12.04}, {"member": "e⁻ + SeMe2 → SeMe⁺ + CH3 + 2 e⁻ (X = Me)", "ωB97M-V": 11.44, "PBE0-D3(BJ)": 11.41, "r²SCAN-D4": 11.25, "B2GP-PLYP-D3(BJ)": 11.36, "CCSD(T)": 11.48}, {"member": "e⁻ + SeMe(iPr) → SeMe⁺ + iPr + 2 e⁻ (X = iPr, isopropyl)", "ωB97M-V": 11.31, "PBE0-D3(BJ)": 11.23, "r²SCAN-D4": 11.09, "B2GP-PLYP-D3(BJ)": 11.28, "CCSD(T)": 11.42}, {"member": "e⁻ + SeMe(tBu) → SeMe⁺ + tBu + 2 e⁻ (X = tBu, tert-butyl)", "ωB97M-V": 11.27, "PBE0-D3(BJ)": 11.15, "r²SCAN-D4": 11.02, "B2GP-PLYP-D3(BJ)": 11.25, "CCSD(T)": 11.41}, {"member": "e⁻ + SeMe(CF3) → SeMe⁺ + CF3 + 2 e⁻ (X = CF3, trifluoromethyl)", "ωB97M-V": 11.63, "PBE0-D3(BJ)": 11.46, "r²SCAN-D4": 11.42, "B2GP-PLYP-D3(BJ)": 11.47, "CCSD(T)": 11.63}, {"member": "e⁻ + SeMe(vinyl) → SeMe⁺ + C2H3 + 2 e⁻ (X = vinyl, vinyl)", "ωB97M-V": 11.92, "PBE0-D3(BJ)": 11.92, "r²SCAN-D4": 11.79, "B2GP-PLYP-D3(BJ)": 11.91, "CCSD(T)": 11.98}, {"member": "e⁻ + SeMePh → SeMe⁺ + Ph + 2 e⁻ (X = Ph)", "ωB97M-V": 11.96, "PBE0-D3(BJ)": 11.92, "r²SCAN-D4": 11.79, "B2GP-PLYP-D3(BJ)": 11.99, "CCSD(T)": 12.04}, {"member": "e⁻ + SeMe(SiH3) → SeMe⁺ + SiH3 + 2 e⁻ (X = SiH3, silyl)", "ωB97M-V": 11.95, "PBE0-D3(BJ)": 11.87, "r²SCAN-D4": 11.8, "B2GP-PLYP-D3(BJ)": 11.91, "CCSD(T)": 11.96}, {"member": "e⁻ + SeMeCl → SeMe⁺ + Cl + 2 e⁻ (X = Cl)", "ωB97M-V": 11.46, "PBE0-D3(BJ)": 11.46, "r²SCAN-D4": 11.45, "B2GP-PLYP-D3(BJ)": 11.35, "CCSD(T)": 11.45}, {"member": "e⁻ + SeMeBr → SeMe⁺ + Br + 2 e⁻ (X = Br)", "ωB97M-V": 10.93, "PBE0-D3(BJ)": 11.04, "r²SCAN-D4": 11.04, "B2GP-PLYP-D3(BJ)": 10.94, "CCSD(T)": 11.0}, {"member": "e⁻ + SeMe(NCO) → SeMe⁺ + NCO + 2 e⁻ (X = NCO, isocyanato)", "ωB97M-V": 11.4, "PBE0-D3(BJ)": 11.44, "r²SCAN-D4": 11.33, "B2GP-PLYP-D3(BJ)": 11.49, "CCSD(T)": 11.48}, {"member": "e⁻ + SeMe(NHMe) → SeMe⁺ + NHMe + 2 e⁻ (X = NHMe, methylamido)", "ωB97M-V": 11.03, "PBE0-D3(BJ)": 10.96, "r²SCAN-D4": 10.84, "B2GP-PLYP-D3(BJ)": 10.99, "CCSD(T)": 11.11}, {"member": "e⁻ + SeMe(NHtBu) → SeMe⁺ + NHtBu + 2 e⁻ (X = NHtBu, tert-butylamido)", "ωB97M-V": 11.1, "PBE0-D3(BJ)": 11.04, "r²SCAN-D4": 10.92, "B2GP-PLYP-D3(BJ)": 11.08, "CCSD(T)": 11.19}, {"member": "e⁻ + SeMe(NEt2) → SeMe⁺ + NEt2 + 2 e⁻ (X = NEt2, diethylamido)", "ωB97M-V": 10.8, "PBE0-D3(BJ)": 10.72, "r²SCAN-D4": 10.59, "B2GP-PLYP-D3(BJ)": 10.8, "CCSD(T)": 10.92}, {"member": "e⁻ + SeMe(NiPr2) → SeMe⁺ + NiPr2 + 2 e⁻ (X = NiPr2, diisopropylamido)", "ωB97M-V": 10.78, "PBE0-D3(BJ)": 10.71, "r²SCAN-D4": 10.54, "B2GP-PLYP-D3(BJ)": 10.78, "CCSD(T)": 10.88}, {"member": "e⁻ + SeMe(OtBu) → SeMe⁺ + OtBu + 2 e⁻ (X = OtBu, tert-butoxo)", "ωB97M-V": 11.1, "PBE0-D3(BJ)": 10.99, "r²SCAN-D4": 10.95, "B2GP-PLYP-D3(BJ)": 11.13, "CCSD(T)": 11.25}, {"member": "e⁻ + SeMe(OSiMe3) → SeMe⁺ + OSiMe3 + 2 e⁻ (X = OSiMe3, trimethylsiloxo)", "ωB97M-V": 11.6, "PBE0-D3(BJ)": 11.5, "r²SCAN-D4": 11.43, "B2GP-PLYP-D3(BJ)": 11.65, "CCSD(T)": 11.75}, {"member": "e⁻ + SeMe(SH) → SeMe⁺ + SH + 2 e⁻ (X = SH, sulfanyl)", "ωB97M-V": 11.21, "PBE0-D3(BJ)": 11.24, "r²SCAN-D4": 11.19, "B2GP-PLYP-D3(BJ)": 11.15, "CCSD(T)": 11.22}, {"member": "e⁻ + SeMe(SMe) → SeMe⁺ + SMe + 2 e⁻ (X = SMe, methanethiolato)", "ωB97M-V": 11.18, "PBE0-D3(BJ)": 11.2, "r²SCAN-D4": 11.15, "B2GP-PLYP-D3(BJ)": 11.15, "CCSD(T)": 11.23}], "agreement": {"margin": 0.05, "all methods": {"on_each_member's_sign": {"agree": 19, "disagree": 0}, "on_each_pair's_order": {"agree": 137, "disagree": 9, "too_close_to_tell": 25}}, "PBE0-D3(BJ) against ωB97M-V": {"on_each_member's_sign": {"agree": 19, "disagree": 0}, "on_each_pair's_order": {"agree": 145, "disagree": 2, "too_close_to_tell": 24}, "mean_difference": -0.0468, "mean_absolute_difference_as_percent_of_the_mean_size": 0.6, "mean_absolute_difference_in_changes_between_members_as_percent_of_their_mean_size": 16.8}, "r²SCAN-D4 against ωB97M-V": {"on_each_member's_sign": {"agree": 19, "disagree": 0}, "on_each_pair's_order": {"agree": 147, "disagree": 7, "too_close_to_tell": 17}, "mean_difference": -0.133, "mean_absolute_difference_as_percent_of_the_mean_size": 1.3, "mean_absolute_difference_in_changes_between_members_as_percent_of_their_mean_size": 23.7}, "B2GP-PLYP-D3(BJ) against ωB97M-V": {"on_each_member's_sign": {"agree": 19, "disagree": 0}, "on_each_pair's_order": {"agree": 153, "disagree": 1, "too_close_to_tell": 17}, "mean_difference": -0.0253, "mean_absolute_difference_as_percent_of_the_mean_size": 0.4, "mean_absolute_difference_in_changes_between_members_as_percent_of_their_mean_size": 14.8}, "CCSD(T) against ωB97M-V": {"on_each_member's_sign": {"agree": 19, "disagree": 0}, "on_each_pair's_order": {"agree": 151, "disagree": 0, "too_close_to_tell": 20}, "mean_difference": 0.0737, "mean_absolute_difference_as_percent_of_the_mean_size": 0.7, "mean_absolute_difference_in_changes_between_members_as_percent_of_their_mean_size": 12.7}}}, {"quantity": "the threshold at 0 K of dissociative attachment, with the electron on what remains, in eV", "methods_and_checks": ["A threshold is the least energy that an electron has to bring for the parts at rest, with no barrier or resonance calculated, and a negative one means that the step gives out energy. Single points in PySCF, in a triple-zeta basis with diffuse functions (quadruple zeta for CCSD(T)), on ωB97X-D3(BJ) structures, with a shared spin–orbit shift and, unless the value is vertical, zero-point energy. A member may never have been made. Each ion has the lowest form that any start reached. Other isomers weren't searched for, and may lie lower. Thresholds of attachment aren't checked against measurements."], "members": [{"member": "e⁻ + SeHMe → SeMe⁻ + H (X = H)", "ωB97M-V": 1.47, "PBE0-D3(BJ)": 1.45, "r²SCAN-D4": 1.46, "B2GP-PLYP-D3(BJ)": 1.42, "CCSD(T)": 1.45}, {"member": "e⁻ + SeMe2 → SeMe⁻ + CH3 (X = Me)", "ωB97M-V": 0.94, "PBE0-D3(BJ)": 0.96, "r²SCAN-D4": 0.78, "B2GP-PLYP-D3(BJ)": 0.89, "CCSD(T)": 0.89}, {"member": "e⁻ + SeMe(iPr) → SeMe⁻ + iPr (X = iPr, isopropyl)", "ωB97M-V": 0.81, "PBE0-D3(BJ)": 0.79, "r²SCAN-D4": 0.63, "B2GP-PLYP-D3(BJ)": 0.81, "CCSD(T)": 0.84}, {"member": "e⁻ + SeMe(tBu) → SeMe⁻ + tBu (X = tBu, tert-butyl)", "ωB97M-V": 0.77, "PBE0-D3(BJ)": 0.71, "r²SCAN-D4": 0.55, "B2GP-PLYP-D3(BJ)": 0.79, "CCSD(T)": 0.82}, {"member": "e⁻ + SeMe(CF3) → SeMe⁻ + CF3 (X = CF3, trifluoromethyl)", "ωB97M-V": 1.13, "PBE0-D3(BJ)": 1.02, "r²SCAN-D4": 0.95, "B2GP-PLYP-D3(BJ)": 1.01, "CCSD(T)": 1.05}, {"member": "e⁻ + SeMe(vinyl) → SeMe⁻ + C2H3 (X = vinyl, vinyl)", "ωB97M-V": 1.42, "PBE0-D3(BJ)": 1.47, "r²SCAN-D4": 1.33, "B2GP-PLYP-D3(BJ)": 1.45, "CCSD(T)": 1.39}, {"member": "e⁻ + SeMePh → SeMe⁻ + Ph (X = Ph)", "ωB97M-V": 1.45, "PBE0-D3(BJ)": 1.48, "r²SCAN-D4": 1.32, "B2GP-PLYP-D3(BJ)": 1.53, "CCSD(T)": 1.46}, {"member": "e⁻ + SeMe(SiH3) → SeMe⁻ + SiH3 (X = SiH3, silyl)", "ωB97M-V": 1.45, "PBE0-D3(BJ)": 1.43, "r²SCAN-D4": 1.33, "B2GP-PLYP-D3(BJ)": 1.45, "CCSD(T)": 1.38}, {"member": "e⁻ + SeMeCl → SeMe⁻ + Cl (X = Cl)", "ωB97M-V": 0.96, "PBE0-D3(BJ)": 1.02, "r²SCAN-D4": 0.99, "B2GP-PLYP-D3(BJ)": 0.89, "CCSD(T)": 0.86}, {"member": "e⁻ + SeMeBr → SeMe⁻ + Br (X = Br)", "ωB97M-V": 0.43, "PBE0-D3(BJ)": 0.6, "r²SCAN-D4": 0.57, "B2GP-PLYP-D3(BJ)": 0.48, "CCSD(T)": 0.42}, {"member": "e⁻ + SeMe(NCO) → SeMe⁻ + NCO (X = NCO, isocyanato)", "ωB97M-V": 0.9, "PBE0-D3(BJ)": 0.99, "r²SCAN-D4": 0.87, "B2GP-PLYP-D3(BJ)": 1.03, "CCSD(T)": 0.9}, {"member": "e⁻ + SeMe(NHMe) → SeMe⁻ + NHMe (X = NHMe, methylamido)", "ωB97M-V": 0.53, "PBE0-D3(BJ)": 0.52, "r²SCAN-D4": 0.37, "B2GP-PLYP-D3(BJ)": 0.53, "CCSD(T)": 0.52}, {"member": "e⁻ + SeMe(NHtBu) → SeMe⁻ + NHtBu (X = NHtBu, tert-butylamido)", "ωB97M-V": 0.6, "PBE0-D3(BJ)": 0.6, "r²SCAN-D4": 0.45, "B2GP-PLYP-D3(BJ)": 0.62, "CCSD(T)": 0.61}, {"member": "e⁻ + SeMe(NEt2) → SeMe⁻ + NEt2 (X = NEt2, diethylamido)", "ωB97M-V": 0.3, "PBE0-D3(BJ)": 0.28, "r²SCAN-D4": 0.12, "B2GP-PLYP-D3(BJ)": 0.34, "CCSD(T)": 0.34}, {"member": "e⁻ + SeMe(NiPr2) → SeMe⁻ + NiPr2 (X = NiPr2, diisopropylamido)", "ωB97M-V": 0.28, "PBE0-D3(BJ)": 0.27, "r²SCAN-D4": 0.08, "B2GP-PLYP-D3(BJ)": 0.32, "CCSD(T)": 0.29}, {"member": "e⁻ + SeMe(OtBu) → SeMe⁻ + OtBu (X = OtBu, tert-butoxo)", "ωB97M-V": 0.6, "PBE0-D3(BJ)": 0.55, "r²SCAN-D4": 0.48, "B2GP-PLYP-D3(BJ)": 0.67, "CCSD(T)": 0.67}, {"member": "e⁻ + SeMe(OSiMe3) → SeMe⁻ + OSiMe3 (X = OSiMe3, trimethylsiloxo)", "ωB97M-V": 1.1, "PBE0-D3(BJ)": 1.06, "r²SCAN-D4": 0.96, "B2GP-PLYP-D3(BJ)": 1.18, "CCSD(T)": 1.16}, {"member": "e⁻ + SeMe(SH) → SeMe⁻ + SH (X = SH, sulfanyl)", "ωB97M-V": 0.71, "PBE0-D3(BJ)": 0.8, "r²SCAN-D4": 0.72, "B2GP-PLYP-D3(BJ)": 0.68, "CCSD(T)": 0.64}, {"member": "e⁻ + SeMe(SMe) → SeMe⁻ + SMe (X = SMe, methanethiolato)", "ωB97M-V": 0.68, "PBE0-D3(BJ)": 0.76, "r²SCAN-D4": 0.68, "B2GP-PLYP-D3(BJ)": 0.69, "CCSD(T)": 0.65}], "agreement": {"margin": 0.05, "all methods": {"on_each_member's_sign": {"agree": 19, "disagree": 0}, "on_each_pair's_order": {"agree": 138, "disagree": 8, "too_close_to_tell": 25}}, "PBE0-D3(BJ) against ωB97M-V": {"on_each_member's_sign": {"agree": 19, "disagree": 0}, "on_each_pair's_order": {"agree": 146, "disagree": 2, "too_close_to_tell": 23}, "mean_difference": 0.0121, "mean_absolute_difference_as_percent_of_the_mean_size": 5.7, "mean_absolute_difference_in_changes_between_members_as_percent_of_their_mean_size": 16.5}, "r²SCAN-D4 against ωB97M-V": {"on_each_member's_sign": {"agree": 19, "disagree": 0}, "on_each_pair's_order": {"agree": 148, "disagree": 6, "too_close_to_tell": 17}, "mean_difference": -0.0995, "mean_absolute_difference_as_percent_of_the_mean_size": 13.6, "mean_absolute_difference_in_changes_between_members_as_percent_of_their_mean_size": 23.8}, "B2GP-PLYP-D3(BJ) against ωB97M-V": {"on_each_member's_sign": {"agree": 19, "disagree": 0}, "on_each_pair's_order": {"agree": 153, "disagree": 1, "too_close_to_tell": 17}, "mean_difference": 0.0132, "mean_absolute_difference_as_percent_of_the_mean_size": 5.4, "mean_absolute_difference_in_changes_between_members_as_percent_of_their_mean_size": 15.2}, "CCSD(T) against ωB97M-V": {"on_each_member's_sign": {"agree": 19, "disagree": 0}, "on_each_pair's_order": {"agree": 150, "disagree": 0, "too_close_to_tell": 21}, "mean_difference": -0.01, "mean_absolute_difference_as_percent_of_the_mean_size": 4.5, "mean_absolute_difference_in_changes_between_members_as_percent_of_their_mean_size": 12.7}}}]}